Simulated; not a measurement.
{"property": "core-level binding energies and their shifts (XPS)", "surface": "Si₀.₅Ge₀.₅(100)-(2×1), with one H on each dimer atom", "species": "What this step leaves on the surface.", "step": "Ligand exchange on a hydrogen-ended face, on Si₀.₅Ge₀.₅(100)-(2×1), with one H on each dimer atom: AlMe₃ monomer binds at Si–H and loses Me as CH₄", "equation": "Si–H* + AlMe₃ → Si–AlMe₂* + CH₄", "notation": "A star marks what is bound to the surface. Me is methyl. AlMe₃ arrives as a monomer. Such compounds can form dimers or chains, and the energies leave out what it takes to part those.", "molecules": ["AlMe₃, trimethylaluminium (TMA)", "CH₄, methane"], "structure_from": "r²SCAN+rVV10 in our DFT code relaxed it, after a search with a learned potential. In that functional the step's energy is -0.70 eV, where a negative one is downhill. That doesn't show that the step occurs, and the product may have lower forms.", "series": ["Core levels after a step on several surfaces: AlMe₃ monomer binds at X–H and loses Me as CH₄, changing the surface", "Core levels after a step on Si₀.₅Ge₀.₅(100)-(2×1), with one H on each dimer atom: MMe₃ binds at Si–H and loses Me as CH₄, changing the central atom M", "Core levels after a step on Si₀.₅Ge₀.₅(100)-(2×1), with one H on each dimer atom: AlL₃ binds at Si–H and loses L as HL, changing the ligand L", "Core levels after a step on Si₀.₅Ge₀.₅(100)-(2×1), with one H on each dimer atom: a precursor of Al binds at Si–H and loses Me as CH₄, changing the rest of the precursor"], "slab": "The slab was cut from the bulk crystal, with 7 atomic layers and an H-capped back. The lowest 2 layers and their H are held. Here its cell has 28 Si, 28 Ge, 29 H, Al and 2 C in all, on 1.22 nm², which makes 0.82 of the added species per nm². The alloy is one random arrangement, with each layer half Ge and every dimer Si–Ge, whereas Ge gathers at a real face.", "definition": "A binding energy is the energy that takes one electron out of that atom's core shell, with the other electrons relaxed and the nuclei held, as in the main line of an X-ray photoelectron spectrum (XPS). It counts from the clean face's vacuum level, with the substrate's own lines held where they are on the clean face, as spectra are aligned in practice. A measured spectrum counts from the sample's Fermi level, and so lies several eV lower, so it's the distances between the lines here, the substrate's included, that compare with one. A shift is this line less the other, so that a positive one is a higher binding energy. Its initial-state part is the change in the depth of the shell's Kohn–Sham level without a hole, and its final-state part is the rest, which is negative where the hole is better screened. Satellites, multiplets and vibrations are left out.", "method": "Plane-wave PAW DFT in VASP 6.6.1, in r²SCAN, HSE06 and PBEsol, all on that one structure, with a cutoff of 450 eV, real-space projectors, Gaussian smearing of 0.05 eV, a shifted 2×2 mesh, and the Coulomb kernel cut off across the vacuum. The PAW files are Si_GW, Ge_d, H, Al_GW and C. Each energy is the difference of two self-consistent total energies, with and without the hole (ΔSCF). The hole is spherical and has no spin, and the rest of the core is frozen. The runs have no spin. The electron leaves the slab. Our own classical correction turns the thin slab, with a hole in every cell, into a thick solid with one hole. It treats the hole as a charge in a layered dielectric (after Komsa and Pasquarello, Phys. Rev. Lett. 110, 095505, 2013), whose permittivity is the slab's own answer to a field in r²SCAN. With a hole the bands' fillings are held, with few or no empty bands, so VASP's warnings of too few bands and of their order are expected. The energy is minimised until a step gains under 3 meV, or for at most 16 steps (twice, if those still gain over 30), in PBEsol from the ground state's orbitals, and then in each other functional from the last one's. That aims at the state which grows out of the ground state, though where the hole pulls an empty level down, electrons can drift into it. Ge's 3d shell is in the valence, so a hole in its 3p shell stands in for one in 3d. HSE06 took one point of that mesh, plus r²SCAN's change from there to the whole mesh. Charges are Bader's, from critic2, and count the hole's own. They're only a rough guide to a shift, since a hole makes its atom's basin swell, and the border between two atoms of one element moves easily. So a species' gain of Bader electrons overstates what the hole draws from the slab, most of all where its atom is bonded to the surface. A bond here is a distance within about 0.4 Å of the sum of two covalent radii. For H that is 0.3 Å, so a line's fragment may be named without an H that bridges to the surface.", "scale": "The calculation gives only differences, so each functional is made to match one measured line of each element, which no shift depends on: Al 2p3/2 at 72.7 eV from the Fermi level in aluminium (as given by Preobrajenski et al., 2021), with HSE06 made to match r²SCAN on AlCl3 gas instead; C 1s at 290.84 eV in CH4 gas (as given by Wang and Chong, 2025); Si 2p3/2 at 107.1 eV in SiH4 gas (our estimate from the 107.3 eV that Ozaki et al., 2016 give for Si 2p, which we take for the doublet's centre); Ge 3d5/2 at 36.85 eV in GeH4 gas (our estimate from the unresolved doublet's 36.9 eV in Perry and Jolly, 1973, on a later calibration). ", "known_errors": "Our lab check was on bare and ended faces of Si, Ge, diamond and SiC, small organic molecules on Si and Ge, and bare III–V faces. r²SCAN missed 31 measured shifts between two lines of one element in one sample by 0.12 eV on average, or 25% of their mean size (HSE06 by 0.12 eV and PBEsol by 0.14 eV), and by 0.6 at most, and had the right sign in 24 of the 25 of 0.2 eV or more. It missed 6 distances between lines of unlike elements by 0.17 eV on average, or 0.06% (HSE06 by 0.16 eV and PBEsol by 0.24 eV), and by 0.3 at most. In a change of those from one species or surface to another it missed by 0.23 eV, or 25% of the changes' mean size. That met our own marks. It had no case like this one, with such a species on this sort of substrate, so these values' errors may be larger. The scale of Al is set in a metallic crystal, and carries over to other materials less well. On such scales r²SCAN's binding energies of gases were off from measurements by -0.1 to +0.1 eV for Sn, -1.2 to -0.3 eV for Ti, -1.1 to -0.3 eV for Cr, +0.3 to +0.4 eV for Fe and +0.2 to +0.9 eV for Co (at most 0.3%), and no other element was tested. A distance between such a line and another element's has that error too, and shifts between like compounds should be surer. On the molecules by which we chose the PAW files, r²SCAN's shifts differed on average from those of all-electron PySCF, whose whole core relaxes, by 0.15 eV for Al (6%; 6 molecules; 0.09 eV in the final-state part alone), 0.05 eV for C (1%; 10 molecules; 0.03 eV in the final-state part alone), 0.18 eV for Si (7%; 6 molecules; 0.11 eV in the final-state part alone) and 0.04 eV for Ge (1%; 5 molecules; 0.10 eV in the final-state part alone). In tests on a few insulators and semiconductors, a line moved by 0.03 eV on average and 0.16 at most with the holes twice as far apart, at the same coverage (21 holes, in PBEsol); by 0.03 eV on average and 0.10 at most with a thicker slab (9 holes, in PBEsol); by 0.01 eV on average and 0.08 at most with a finer k-mesh (15 holes, in PBEsol); by 0.03 eV on average and 0.13 at most with a cutoff of 600 eV and exact projectors (9 holes, in r²SCAN). Between our thin slabs of one compound, the distance of the substrate's own lines from each other varies by up to about 0.4 eV (0.7 in SrTiO₃). No shift of a surface species from a free molecule was checked against measurements, and such a one also has the error of the face's vacuum level. The lines are for this coverage, and include the field of the species in the other cells. In three PBEsol tests outside metals, a quarter of the coverage moved a line by 0.14 to 0.37 eV, or 14 to 27% of the species' change to the vacuum level. A line also depends on its structure: bonds 0.02 Å shorter moved one molecule's Hf 4f by 0.22 eV.", "substrate": {"about": "Its own lines are of a hole on one atom near the clean slab's middle, which is only 4 Å under its outermost atoms, moved by their initial-state shifts to the mean of that element's atoms there.", "binding_energy_eV": {"Si 2p3/2": {"r²SCAN": 103.95, "HSE06": 104.0, "PBEsol": 104.08}, "Ge 3d5/2": {"r²SCAN": 33.63, "HSE06": 33.68, "PBEsol": 33.69}}, "standard_deviation_of_those_atoms'_levels_in_r²SCAN_eV": {"Si": 0.18, "Ge": 0.12}, "electronic_permittivity_in_the_slab's_middle_in_r²SCAN": 12.2, "change_of_the_vacuum_level_from_the_clean_face's_in_r²SCAN_eV": -0.23}, "lines": [{"line": "Al 2p3/2", "atom": "Al1", "which_is": "Al in C2H6Al, bonded to 2 C, and to Si of the surface", "atoms_like_it_with_itself": 1, "bond_lengths_ang": {"C": [1.95, 1.95], "surface Si": [2.45]}, "height_over_the_clean_face's_outermost_heavy_atom_ang": 2.3, "binding_energy_eV": {"r²SCAN": 77.98, "HSE06": 77.99, "PBEsol": 77.92}, "shifts": [{"from": "free AlMe3's Al bonded to 3 C", "eV": {"r²SCAN": -1.36, "HSE06": -1.31, "PBEsol": -1.39}, "initial-state_part_in_r²SCAN_eV": 0.93, "final-state_part_in_r²SCAN_eV": -2.29}], "in_r²SCAN": {"bader_charge_without_and_with_the_hole_e": [2.12, 1.39], "species'_gain_of_bader_electrons_with_the_hole": 1.2, "correction_for_the_hole's_images_already_included_eV": 2.71}}, {"line": "C 1s", "atom": "C2", "which_is": "C in C2H6Al, bonded to 3 H and Al", "atoms_like_it_with_itself": 2, "bond_lengths_ang": {"H": [1.09, 1.09, 1.1], "Al": [1.95]}, "height_over_the_clean_face's_outermost_heavy_atom_ang": 3.7, "binding_energy_eV": {"r²SCAN": 288.5, "HSE06": 288.52, "PBEsol": 288.55}, "shifts": [{"from": "free AlMe3's C bonded to 3 H and Al", "eV": {"r²SCAN": -0.96, "HSE06": -0.96, "PBEsol": -0.99}, "initial-state_part_in_r²SCAN_eV": 0.51, "final-state_part_in_r²SCAN_eV": -1.47}], "in_r²SCAN": {"bader_charge_without_and_with_the_hole_e": [-0.77, -1.39], "species'_gain_of_bader_electrons_with_the_hole": 0.24, "correction_for_the_hole's_images_already_included_eV": 3.11}}, {"line": "Si 2p3/2", "atom": "Si3", "which_is": "surface Si bonded to 3 Ge, and to Al of the species", "atoms_like_it_with_itself": 1, "bond_lengths_ang": {"Ge": [2.39, 2.41, 2.46], "species Al": [2.45]}, "height_over_the_clean_face's_outermost_heavy_atom_ang": 0.0, "binding_energy_eV": {"r²SCAN": 103.68, "HSE06": 103.75, "PBEsol": 103.84}, "shifts": [{"from": "the substrate's own line", "eV": {"r²SCAN": -0.28, "HSE06": -0.26, "PBEsol": -0.25}, "initial-state_part_in_r²SCAN_eV": -0.32, "final-state_part_in_r²SCAN_eV": 0.04}], "in_r²SCAN": {"bader_charge_without_and_with_the_hole_e": [-0.27, -0.94], "correction_for_the_hole's_images_already_included_eV": 2.39}}], "agreement_of_the_functionals": {"shifts_whose_sign_they_agree_on": 3, "shifts_whose_sign_they_disagree_on": 0, "their_mean_span": "0.05 eV, or 6% of the shifts' mean size"}, "clean_face's_top_atoms'_binding_energies_in_r²SCAN_eV": ["Si bonded to H and 3 Ge, 0.0 Å deep: 104.17", "Si bonded to H, Si and 2 Ge, 0.1 Å deep: 104.14", "Si bonded to H, 2 Si and Ge, 0.1 Å deep: 104.13", "Si bonded to Si and 3 Ge, 1.3 Å deep: 103.95"], "structure": {"about": "In Å, with z along the outward normal. The atoms with lines are numbered, and the rest of the species and the slab's nearest atoms follow.", "cell_ang": [[11.067, 0.0, 0.0], [0.0, 11.067, 0.0], [0.0, 0.0, 24.0]], "atoms": ["Al1 0.00 0.00 0.00", "C2 -1.31 -0.31 1.41", "Si3 -0.75 0.62 -2.25", "C 1.93 -0.03 0.31", "H 2.22 -0.86 0.96", "H 2.23 0.89 0.82", "H 2.51 -0.09 -0.61", "H -1.69 0.65 1.78", "H -2.18 -0.87 1.05", "H -0.89 -0.85 2.27", "Ge 1.02 1.57 -3.54", "Ge -1.67 -1.16 -3.59", "Ge -2.49 2.35 -2.32", "H -3.12 -2.44 -0.85", "H 2.58 -2.91 -0.86", "H 2.41 3.11 -0.89", "H 5.49 0.07 -0.93", "H -2.94 2.75 -0.90", "Ge 3.98 -1.33 -3.49"]}, "run_times": ["the ground state of a slab in VASP, in PBEsol and then r²SCAN, with its answer to a field (88 atoms): 668 s on 16 vCPUs (AMD EPYC).", "the ground state of a slab in VASP, in PBEsol and then r²SCAN and then HSE06 (88 atoms): 1,389 s on 16 vCPUs (AMD EPYC).", "a core hole of a slab in VASP, in PBEsol and then r²SCAN, 3 runs (88 atoms): 329 to 619 s each on 16 vCPUs (AMD EPYC, Intel Xeon).", "a core hole of a slab in VASP, in PBEsol and then r²SCAN and then HSE06, 3 runs (88 atoms): 634 to 1,351 s each on 16 vCPUs (AMD EPYC, Intel Xeon)."]}